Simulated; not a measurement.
{"property": "core-level binding energies and their shifts (XPS)", "surface": "bare Al(111)", "species": "SiH2Cl2 (dichlorosilane), after a reaction on the surface. It is split into ClH2Si (bonded to the surface's Al) and Cl (bonded to the surface's Al). Within the adsorbate 1 Si–Cl bond opened.", "structure_from": "r²SCAN+rVV10 in our DFT code relaxed it, after a search with a learned potential. That search was for the whole adsorbate and met this product on the way, so other products may lie lower, and the barrier to it wasn't calculated. In that functional it lies at -0.82 eV from the clean slab and the free adsorbate.", "series": ["Core levels of the products of the adsorption of the chlorosilanes on bare Al(111), changing the number of Cl", "Core levels of the products of the adsorption of SiH2Cl2 on the close-packed faces of bare metals, changing the metal"], "slab": "The slab was cut from the bulk crystal, with 4 atomic layers. The lowest 2 are held at the bulk's places. Here its cell has 64 Al, Si, 2 H and 2 Cl in all, on 1.10 nm², which makes 0.91 of the added species per nm².", "definition": "A binding energy is the energy that takes one electron out of that atom's core shell, with the other electrons relaxed and the nuclei held, as in the main line of an X-ray photoelectron spectrum (XPS). It counts from the Fermi level. For a shift from a gas, the clean face's work function is added. A shift is this line less the other, so that a positive one is a higher binding energy. Its initial-state part is the change in the depth of the shell's Kohn–Sham level without a hole, and its final-state part is the rest, which is negative where the hole is better screened. Satellites, multiplets and vibrations are left out.", "method": "Plane-wave PAW DFT in VASP 6.6.1, in r²SCAN, RPBE and PBEsol, all on that one structure, with a cutoff of 450 eV, real-space projectors, Gaussian smearing of 0.15 eV, a Γ-centred 3×3 mesh, and the Coulomb kernel cut off across the vacuum. The PAW files are Al_GW, Si_GW, H and Cl_GW. Each energy is the difference of two self-consistent total energies, with and without the hole (ΔSCF). The hole is spherical and has no spin, and the rest of the core is frozen. The runs have no spin. The electron goes to the Fermi level. Our own classical correction, for a charge and its mirror image with the calculated dipole, takes out the repulsion of the hole's periodic images. Charges are Bader's, from critic2, and count the hole's own. They're only a rough guide to a shift, since a hole makes its atom's basin swell, and the border between two atoms of one element moves easily. So a species' gain of Bader electrons overstates what the hole draws from the slab, most of all where its atom is bonded to the surface. A bond here is a distance within about 0.4 Å of the sum of two covalent radii. For H that is 0.3 Å, so a line's fragment may be named without an H that bridges to the surface.", "scale": "The calculation gives only differences, so each functional is made to match one measured line of each element, which no shift depends on: Si 2p3/2 at 107.1 eV in SiH4 gas (our estimate from the 107.3 eV that Ozaki et al., 2016 give for Si 2p, which we take for the doublet's centre); Cl 2p3/2 at 207.39 eV in HCl gas (as given by Beach, 1985); Al 2p3/2 at 72.7 eV from the Fermi level in aluminium (as given by Preobrajenski et al., 2021).", "known_errors": "Our lab check was on faces of metals, clean and with atoms or small molecules. r²SCAN missed 19 measured shifts of the substrate's own top atoms by 0.07 eV on average, or 20% of their mean size (RPBE by 0.06 eV and PBEsol by 0.06 eV), and by 0.1 at most, and had the right sign in 15 of the 15 of 0.2 eV or more. It missed 34 binding energies by 0.20 eV on average, or 0.05% (RPBE by 0.26 eV and PBEsol by 0.27 eV), and by 0.7 at most. In a change of those from one species or surface to another it missed by 0.29 eV, or 23% of the changes' mean size. That met our own marks. It had no case like this one, with such a species on this sort of substrate, so these values' errors may be larger. On the molecules by which we chose the PAW files, r²SCAN's shifts differed on average from those of all-electron PySCF, whose whole core relaxes, by 0.18 eV for Si (7%; 6 molecules; 0.11 eV in the final-state part alone), 0.09 eV for Cl (3%; 7 molecules; 0.03 eV in the final-state part alone) and 0.15 eV for Al (6%; 6 molecules; 0.09 eV in the final-state part alone). In tests on Al, Cu or Ru, a line moved by 0.02 eV on average and 0.07 at most with the holes twice as far apart, at the same coverage (6 holes, in PBEsol); by 0.01 eV on average and 0.02 at most with a finer k-mesh (6 holes, in PBEsol); by 0.04 eV on average and 0.14 at most with a cutoff of 600 eV and exact projectors (6 holes, in r²SCAN). At the top of a tall species the holes' distance moved one by 0.11 eV. No thicker slab of a metal was tested. No shift of a surface species from a free molecule was checked against measurements, and such a one also has the error of the face's vacuum level. The lines are for this coverage, and include the field of the species in the other cells. In three PBEsol tests outside metals, a quarter of the coverage moved a line by 0.14 to 0.37 eV, or 14 to 27% of the species' change to the vacuum level. A line also depends on its structure: bonds 0.02 Å shorter moved one molecule's Hf 4f by 0.22 eV.", "substrate": {"about": "Its own lines are of a hole in a supercell of 64 atoms of the bulk crystal, at the slab's calculated lattice. The scales' crystals have lattices of their own, so even a pure metal's line can differ a little from the one that sets its scale.", "binding_energy_eV": {"Al 2p3/2": {"r²SCAN": 72.65, "RPBE": 72.64, "PBEsol": 72.64}}, "clean_face's_work_function_eV": {"r²SCAN": 4.07, "RPBE": 3.97, "PBEsol": 4.1}, "work_function_with_the_species_in_r²SCAN_eV": 4.59}, "lines": [{"line": "Si 2p3/2", "atom": "Si1", "which_is": "Si in ClH2Si, bonded to 2 H and Cl, and to Al of the surface", "atoms_like_it_with_itself": 1, "bond_lengths_ang": {"H": [1.48, 1.49], "Cl": [2.23], "surface Al": [2.48]}, "height_over_the_clean_face's_outermost_heavy_atom_ang": 2.6, "binding_energy_eV": {"r²SCAN": 100.32, "RPBE": 100.33, "PBEsol": 100.36}, "shifts": [{"from": "free SiH2Cl2's Si bonded to 2 H and 2 Cl", "eV": {"r²SCAN": -4.46, "RPBE": -4.39, "PBEsol": -4.27}, "initial-state_part_in_r²SCAN_eV": -1.47, "final-state_part_in_r²SCAN_eV": -2.99}], "in_r²SCAN": {"bader_charge_without_and_with_the_hole_e": [1.36, 0.85], "species'_gain_of_bader_electrons_with_the_hole": 0.62, "correction_for_the_hole's_images_already_included_eV": -0.02}}, {"line": "Cl 2p3/2", "atom": "Cl2", "which_is": "Cl, bonded to Al of the surface", "atoms_like_it_with_itself": 1, "bond_lengths_ang": {"surface Al": [2.22]}, "height_over_the_clean_face's_outermost_heavy_atom_ang": 2.6, "binding_energy_eV": {"r²SCAN": 198.26, "RPBE": 198.29, "PBEsol": 198.36}, "shifts": [{"from": "free SiH2Cl2's Cl bonded to Si", "eV": {"r²SCAN": -4.13, "RPBE": -4.13, "PBEsol": -4.0}, "initial-state_part_in_r²SCAN_eV": -1.3, "final-state_part_in_r²SCAN_eV": -2.83}], "in_r²SCAN": {"bader_charge_without_and_with_the_hole_e": [-0.82, -0.11], "species'_gain_of_bader_electrons_with_the_hole": 0.38, "correction_for_the_hole's_images_already_included_eV": -0.03}}, {"line": "Cl 2p3/2", "atom": "Cl3", "which_is": "Cl in ClH2Si, bonded to Si, and to Al of the surface", "atoms_like_it_with_itself": 1, "bond_lengths_ang": {"Si": [2.23], "surface Al": [2.53]}, "height_over_the_clean_face's_outermost_heavy_atom_ang": 2.7, "binding_energy_eV": {"r²SCAN": 199.37, "RPBE": 199.36, "PBEsol": 199.39}, "shifts": [{"from": "free SiH2Cl2's Cl bonded to Si", "eV": {"r²SCAN": -3.01, "RPBE": -3.06, "PBEsol": -2.97}, "initial-state_part_in_r²SCAN_eV": -0.17, "final-state_part_in_r²SCAN_eV": -2.84}], "in_r²SCAN": {"bader_charge_without_and_with_the_hole_e": [-0.82, -0.14], "species'_gain_of_bader_electrons_with_the_hole": 0.44, "correction_for_the_hole's_images_already_included_eV": -0.03}}, {"line": "Al 2p3/2", "atom": "Al4", "which_is": "surface Al bonded to 9 Al, and to Si of the species", "atoms_like_it_with_itself": 1, "bond_lengths_ang": {"Al": "2.84 to 2.93", "species Si": [2.48]}, "height_over_the_clean_face's_outermost_heavy_atom_ang": 0.2, "binding_energy_eV": {"r²SCAN": 72.48, "RPBE": 72.54, "PBEsol": 72.55}, "shifts": [{"from": "the substrate's own line", "eV": {"r²SCAN": -0.17, "RPBE": -0.1, "PBEsol": -0.09}, "initial-state_part_in_r²SCAN_eV": -0.19, "final-state_part_in_r²SCAN_eV": 0.02}], "in_r²SCAN": {"bader_charge_without_and_with_the_hole_e": [0.55, -1.03], "correction_for_the_hole's_images_already_included_eV": 0.0}}, {"line": "Al 2p3/2", "atom": "Al5", "which_is": "surface Al bonded to 6 Al, and to Cl of the species", "atoms_like_it_with_itself": 1, "bond_lengths_ang": {"Al": [2.82, 2.85, 2.85, 2.85, 2.88, 2.88], "species Cl": [2.22]}, "height_over_the_clean_face's_outermost_heavy_atom_ang": 0.4, "binding_energy_eV": {"r²SCAN": 73.05, "RPBE": 73.06, "PBEsol": 73.05}, "shifts": [{"from": "the substrate's own line", "eV": {"r²SCAN": 0.39, "RPBE": 0.42, "PBEsol": 0.41}, "initial-state_part_in_r²SCAN_eV": 0.34, "final-state_part_in_r²SCAN_eV": 0.05}], "in_r²SCAN": {"bader_charge_without_and_with_the_hole_e": [0.75, -0.47], "correction_for_the_hole's_images_already_included_eV": 0.0}}, {"line": "Al 2p3/2", "atom": "Al6", "which_is": "surface Al bonded to 9 Al, and to Cl of the species", "atoms_like_it_with_itself": 1, "bond_lengths_ang": {"Al": "2.80 to 2.97", "species Cl": [2.53]}, "height_over_the_clean_face's_outermost_heavy_atom_ang": 0.2, "binding_energy_eV": {"r²SCAN": 73.02, "RPBE": 73.04, "PBEsol": 73.04}, "shifts": [{"from": "the substrate's own line", "eV": {"r²SCAN": 0.36, "RPBE": 0.39, "PBEsol": 0.39}, "initial-state_part_in_r²SCAN_eV": 0.42, "final-state_part_in_r²SCAN_eV": -0.06}], "in_r²SCAN": {"bader_charge_without_and_with_the_hole_e": [0.39, -0.87], "correction_for_the_hole's_images_already_included_eV": 0.0}}], "agreement_of_the_functionals": {"shifts_whose_sign_they_agree_on": 5, "shifts_whose_sign_they_disagree_on": 0, "other_shifts_within_0.1_eV_of_zero_in_one_or_more": 1, "their_mean_span": "0.09 eV, or 4% of the shifts' mean size"}, "clean_face's_top_atoms'_binding_energies_in_r²SCAN_eV": ["Al bonded to 9 Al, 0.0 Å deep: 72.58", "Al bonded to 12 Al, 2.3 Å deep: 72.63"], "structure": {"about": "In Å, with z along the outward normal. The atoms with lines are numbered, and the rest of the species and the slab's nearest atoms follow.", "cell_ang": [[11.281, 0.0, 0.0], [-5.641, 9.77, 0.0], [0.0, 0.0, 21.0]], "atoms": ["Si1 0.00 0.00 0.00", "Cl2 1.55 2.65 -0.01", "Cl3 -1.10 -1.93 0.10", "Al4 0.20 0.29 -2.45", "Al5 1.63 2.75 -2.23", "Al6 -1.22 -2.18 -2.42", "H 1.16 -0.36 0.85", "H -0.94 0.84 0.79", "Al -2.62 -4.59 -2.61", "Al -4.04 -2.16 -2.61", "Al 0.22 -4.61 -2.58", "Al -1.22 2.74 -2.63", "Al 0.20 5.18 -2.61", "Al 4.45 2.72 -2.59", "Al -2.64 0.29 -2.64", "Al 1.65 -2.18 -2.60", "Al 3.06 0.27 -2.60", "Al 1.61 1.11 -4.84", "Al 0.20 -1.33 -4.85", "Al -1.19 1.09 -4.90", "Al -1.19 -3.78 -4.89", "Al -2.60 -1.35 -4.91", "Al 3.01 3.52 -4.87", "Al 0.23 3.53 -4.89"]}, "run_times": ["the ground state of a slab in VASP, in PBEsol and then RPBE and then r²SCAN (69 atoms): 367 s on 16 vCPUs (AMD EPYC).", "a core hole of a slab in VASP, in PBEsol and then RPBE and then r²SCAN, 6 runs (69 atoms): 381 to 554 s each on 16 vCPUs (AMD EPYC, Intel Xeon)."]}